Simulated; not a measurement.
{"property": "cleavage", "host": "Pt2Si", "host_structure": "ThH2-type", "plane": "(1 1 0)", "series": ["The cleavage of ThH2-type Pt2Si", "The cleavage of ThH2-type crystals on (1 1 0)"], "definition": "The work of separation is the energy to part the crystal at a cut, per unit area, and so is the sum of the two new faces' energies. The rigid one moves the two sides apart with no atom relaxed, and the traction is its slope with the opening. The cut is the one with the lowest relaxed work that was found in the plane's own cell, and the lowest work also counts any wider cell that was searched. Griffith's toughness is the stress intensity at which a sharp mode-I crack on this plane releases the lowest work, by anisotropic elasticity in plane strain. It is given as a range over the directions of the crack's front. It leaves out lattice trapping and plastic flow, so a ductile metal's real toughness is far higher. The z axis is the plane's normal, so a slab's upper face is (1 1 0).", "method": "r²SCAN in VASP 6.6.1 (a patched build), on 18 atoms that are 16.7 Å thick, in a cell of 4.08 × 4.08 Å at 86°, with about 12.5 Å of vacuum once they're apart. The learned potential PET-MAD ranked 2 cuts of the plane's own cell, and searched the lowest for other forms, in 94 relaxations from shakes and bursts of heat. It searched 2 doubled cells likewise, for reconstructions and stepped cuts, in 688 more. r²SCAN then relaxed the starts that are listed, and every value and structure here is DFT's. No atom was added or removed, and a reconstruction of a longer period would be missed. Proposed forms in which a layer peels off were left out, since in a metastable crystal they begin another phase. So were clean faces on which the search's heat or hard shakes had put an atom on another element's site, or sunk one metal below another, which takes diffusion. The slab's middle, with 6 of its atoms, was held as in the crystal. The rest was relaxed on 49 k-points, and the energy is on 128 k-points, with Methfessel–Paxton smearing of 0.2 eV and, where its faces differ, a dipole correction. A relaxation had that only if the slab has a gap and its two vacuum levels differ by over 1 eV. The closed cell has the same points in the plane, and its cut was opened by lengthening its third vector, with fewer points along that as it opens, which can move the curve's tail by up to 3% of the work. All values are from plane waves to 600 eV and the PAW datasets Pt_sv_GW and Si. Stresses were corrected for the basis's Pulay stress. Moments, parallel on each face, were tried on any d elements among the atoms that lose bonds. A magnetic state is given if it's over 4 meV lower, so where moments are just setting in, a traction can be too high by a few per cent of the peak. PBEsol, RPBE and r²SCAN+rVV10 repeated the key energies, and the traction at r²SCAN's peak, as single points on its structures, strained to their own lattices, but for r²SCAN+rVV10, which is on r²SCAN's. The other functionals had the starting moments of r²SCAN's magnetic states, and tried no others. Bader's charges are from critic2. Neighbours are listed out to 3.01 Å, or to 1.22 times the nearest one's distance if that is more, and gaps are those on the k-mesh. There is no spin–orbit coupling, zero-point motion or temperature.", "known_errors": "The main method missed its check against published measurements, most of them taken from abstracts or at second hand: Griffith's toughness was off by 64% (1.3 MPa√m) at the median of 12 measured planes of metallic crystals, and too low in 9, as plastic flow adds to the real one, and the order was right in 60% of the pairs whose measurements differ by over 30%. The plane of lowest toughness was one that is seen to cleave most readily in 36 of 47 crystals. In a sample of planes, a finer k-mesh or a thicker slab moved the work by under 1%, but by 3% where a face reconstructs deeply. Single points in a second code, our DFT code, on the same structures gave most works within 2%, and all within about 4%. With dispersion a slab still attracts its images: twice the vacuum raised such functionals' works by up to 0.013 J/m², which is 3% of a layered crystal's. A harder search of the wider cells was then added wherever a wider form competes, except in metallic elements, but such a plane may have a still lower one. The traction is that of the cut of the lowest rigid work, and on the learned potential another cut's peak is over 10% lower in 4% of planes.", "rigid_work_of_separation_J_per_m2": {"r2SCAN": 4.36, "PBEsol": 4.59, "RPBE": 3.5, "r2SCAN+rVV10": 4.98}, "relaxed_work_of_separation_J_per_m2": {"r2SCAN": 4.14, "PBEsol": 4.39, "RPBE": 3.3, "r2SCAN+rVV10": 4.76}, "relaxed_work_of_separation_in_a_wider_cell_J_per_m2": {"r2SCAN": 3.47, "PBEsol": 3.73, "RPBE": 2.72, "r2SCAN+rVV10": 4.11}, "agreement_on_the_lowest_work": "The methods span 1.39 J/m², or 40% of their mean size.", "peak_traction_GPa": {"r2SCAN": 31.4, "PBEsol": 31.7, "RPBE": 26.7, "r2SCAN+rVV10": 33.0}, "agreement_on_the_traction": "The methods span 6.3 GPa, or 21% of their mean size.", "opening_at_the_peak_r2SCAN_ang": 0.38, "Griffith_toughness_r2SCAN_MPa_sqrt_m": [0.94, 0.95], "stiffness_along_the_normal_r2SCAN_GPa": 447, "cut": {"bonds_broken_in_the_cell": "4 Pt–Si of 2.47 Å, 2 Pt–Pt of 2.79 Å", "outermost_atoms": "2 Pt on the upper face and 1 Si on the lower", "gap_between_its_atomic_planes_ang": 1.39, "bonds_broken_per_nm2": 36.1, "rigid_work_per_broken_bond_r2SCAN_eV": 0.75}, "perfect_crystal_r2SCAN": {"space_group": "I4/mmm (139)", "conventional_cell_to_which_the_indices_refer": {"a_ang": 3.943, "c_ang": 5.959}, "atoms": [{"element": "Si", "neighbours_ang": "8 Pt at 2.471", "bader_charge_e": 1.61}, {"element": "Pt", "neighbours_ang": "4 Si at 2.471, 4 Pt at 2.788, 2 Pt at 2.979", "bader_charge_e": -0.8}]}, "rigid_opening_r2SCAN": {"columns": ["opening_ang", "energy_J_per_m2", "traction_GPa"], "rows": ["0 | 0.0 | 0.02", "0.15 | 0.162 | 19.8", "0.3 | 0.549 | 30.3", "0.38 | 0.799 | 31.4", "0.45 | 1.018 | 31.0", "0.6 | 1.47 | 29.1", "0.8 | 2.017 | 25.5", "1.05 | 2.592 | 20.4", "1.4 | 3.184 | 13.6", "1.9 | 3.694 | 7.55", "2.6 | 4.069 | 3.6", "3.6 | 4.285 | 1.04", "apart | 4.365 | –"]}, "starts_on_the_coarser_mesh_r2SCAN": [{"start": "the rigid cut", "work_J_per_m2": 4.14, "ended": "as the one given"}, {"start": "the rigid cut", "cut": {"bonds_broken_in_the_cell": "4 Pt–Si of 2.47 Å, 4 Pt–Pt of 2.79 Å, 2 Pt–Pt of 2.98 Å", "outermost_atoms": "1 Pt on both faces", "shape": "it shares one atomic plane's atoms between the sides"}, "work_J_per_m2": 5.51}, {"start": "the potential's lowest", "cut": {"bonds_broken_in_the_cell": "4 Pt–Si of 2.47 Å, 4 Pt–Pt of 2.79 Å, 2 Pt–Pt of 2.98 Å", "outermost_atoms": "1 Pt on both faces", "shape": "it shares one atomic plane's atoms between the sides"}, "work_J_per_m2": 5.29}, {"start": "a shake of the best", "work_J_per_m2": 4.14}, {"start": "the potential's lowest", "cells": 2, "cut": "another, which is stepped", "work_J_per_m2": 3.47, "ended": "as the one given"}, {"start": "the potential's lowest", "cells": 2, "cut": "another, which is stepped", "work_J_per_m2": 3.79}], "relaxed_slab_r2SCAN": {"work_function_eV": {"upper_face": 5.36, "lower_face": 4.44}, "outermost_atoms_of_the_upper_face": [{"element": "Pt", "depth_ang": 0.0, "moved_outwards_ang": -0.03, "moved_sideways_ang": 0.0, "neighbours_ang": "2 Si at 2.387, 1 Pt at 2.767, 2 Pt at 2.788, 2 Pt at 2.979", "bader_charge_e": -0.6}, {"element": "Si", "depth_ang": 1.24, "moved_outwards_ang": 0.13, "moved_sideways_ang": 0.0, "neighbours_ang": "4 Pt at 2.387, 4 Pt at 2.549", "bader_charge_e": 1.7}], "outermost_atoms_of_the_lower_face": [{"element": "Si", "depth_ang": 0.0, "moved_outwards_ang": -0.12, "moved_sideways_ang": 0.0, "neighbours_ang": "4 Pt at 2.382", "bader_charge_e": 1.14}, {"element": "Pt", "depth_ang": 1.23, "moved_outwards_ang": 0.04, "moved_sideways_ang": 0.0, "neighbours_ang": "2 Si at 2.382, 2 Si at 2.478, 2 Pt at 2.788, 1 Pt at 2.821, 2 Pt at 2.979", "bader_charge_e": -0.97}], "structure": {"cell_ang": [[4.08, 0.0, 0.0], [0.27, 4.072, 0.0], [0.0, 0.0, 27.8]], "atoms_ang": ["Si 1.905 -2.036 6.371", "Pt -0.135 -2.036 7.601", "Pt 1.770 -4.072 7.601", "Si 3.810 -4.072 9.007", "Pt 1.770 -4.072 10.422", "Pt 3.675 -6.107 10.422", "Si 5.715 -6.107 11.826", "Pt 3.675 -6.107 13.220", "Pt 5.580 -8.143 13.220", "Si 7.620 -8.143 14.614", "Pt 5.580 -8.143 16.008", "Pt 7.485 -10.179 16.008", "Si 9.525 -10.179 17.428", "Pt 7.485 -10.179 18.792", "Pt 9.390 -12.215 18.792", "Si 11.431 -12.215 20.321", "Pt 9.390 -12.215 21.560", "Pt 11.295 -14.250 21.560"]}}, "slab_in_the_wider_cell_r2SCAN": {"cell": "5.58 × 5.96 Å", "sort": "a stepped cut, which shares the atoms otherwise between the sides", "work_function_eV": 5.12, "outermost_atoms_of_either_face": [{"element": "Si", "depth_ang": 0.0, "neighbours_ang": "4 Pt at 2.331", "bader_charge_e": 1.38}, {"element": "Pt", "depth_ang": 1.03, "neighbours_ang": "1 Si at 2.331, 1 Si at 2.433, 1 Si at 2.450, 1 Pt at 2.718, 1 Pt at 2.820, 1 Pt at 2.858, 1 Pt at 2.907", "bader_charge_e": -0.84}, {"element": "Si", "depth_ang": 2.36, "neighbours_ang": "4 Pt at 2.433, 4 Pt at 2.523", "bader_charge_e": 1.62}, {"element": "Si", "depth_ang": 2.38, "neighbours_ang": "4 Pt at 2.450, 4 Pt at 2.518", "bader_charge_e": 1.6}], "structure": {"cell_ang": [[3.81, -4.072, 0.0], [4.351, 4.072, 0.0], [0.0, 0.0, 29.2]], "atoms_ang": ["Si -1.905 2.038 6.569", "Si 0.270 4.074 8.930", "Pt -3.996 2.038 7.601", "Pt -2.043 -0.048 7.601", "Pt 0.185 2.037 7.601", "Pt 2.043 0.052 7.601", "Si -3.810 4.074 8.952", "Si -1.635 6.109 11.801", "Pt -5.856 4.068 10.420", "Pt -3.951 2.033 10.420", "Pt -1.765 4.079 10.420", "Pt 0.140 2.042 10.420", "Si -5.715 6.109 11.794", "Si -3.540 8.145 14.614", "Pt -7.756 6.109 13.220", "Pt -5.851 4.074 13.220", "Pt -3.675 6.109 13.220", "Pt -1.770 4.074 13.220", "Si -7.620 8.145 14.614", "Si -5.445 10.181 17.433", "Pt -9.661 8.145 16.008", "Pt -7.756 6.109 16.008", "Pt -5.580 8.145 16.008", "Pt -3.675 6.109 16.008", "Si -9.526 10.181 17.426", "Si -7.350 12.217 20.275", "Pt -11.560 10.186 18.807", "Pt -9.656 8.150 18.807", "Pt -7.491 10.176 18.807", "Pt -5.585 8.140 18.807", "Si -11.431 12.217 20.298", "Si -9.255 14.252 22.658", "Pt -13.468 12.267 21.627", "Pt -11.515 10.180 21.627", "Pt -9.393 12.166 21.627", "Pt -7.536 10.181 21.627"]}}, "run_times": ["r²SCAN relaxation of the crystal, in VASP (3 atoms): 499 s on 16 vCPUs (Intel Xeon).", "a search of cuts and their faces on the learned potential PET-MAD (18 atoms): 263 s on 16 vCPUs (AMD EPYC).", "r²SCAN relaxation of a slab, in VASP, 3 runs (18 atoms): 1,077 to 2,786 s each on 16 vCPUs (AMD EPYC, Intel Xeon).", "r²SCAN trial of moments, in VASP (18 atoms): 1,074 s on 16 vCPUs (Intel Xeon).", "r²SCAN relaxation of a slab, from a shake, in VASP (18 atoms): 942 s on 16 vCPUs (AMD EPYC).", "r²SCAN single point of a slab, in VASP, 4 runs (18 atoms): 532 to 11,769 s each on 16 vCPUs (AMD EPYC).", "r²SCAN single point of the closed cell, in VASP (18 atoms): 984 s on 16 vCPUs (AMD EPYC).", "r²SCAN single point of a partly opened cut, in VASP, 11 runs (18 atoms): 530 to 969 s each on 16 vCPUs (AMD EPYC, Intel Xeon).", "PBEsol relaxation of the crystal, in VASP (3 atoms): 87 s on 16 vCPUs (AMD EPYC).", "PBEsol single point of the closed cell, in VASP (18 atoms): 347 s on 16 vCPUs (AMD EPYC).", "PBEsol single point of a slab, in VASP, 2 runs (18 atoms): 620 to 630 s each on 16 vCPUs (AMD EPYC).", "PBEsol single point of a partly opened cut, in VASP (18 atoms): 395 s on 16 vCPUs (AMD EPYC).", "RPBE relaxation of the crystal, in VASP (3 atoms): 82 s on 16 vCPUs (AMD EPYC).", "RPBE single point of the closed cell, in VASP (18 atoms): 360 s on 16 vCPUs (AMD EPYC).", "RPBE single point of a slab, in VASP, 2 runs (18 atoms): 538 to 712 s each on 16 vCPUs (AMD EPYC).", "RPBE single point of a partly opened cut, in VASP (18 atoms): 374 s on 16 vCPUs (AMD EPYC).", "r²SCAN+rVV10 single point of the closed cell, in VASP (18 atoms): 539 s on 16 vCPUs (AMD EPYC).", "r²SCAN+rVV10 single point of a slab, in VASP, 2 runs (18 atoms): 970 to 1,499 s each on 16 vCPUs (AMD EPYC, Intel Xeon).", "r²SCAN+rVV10 single point of a partly opened cut, in VASP (18 atoms): 465 s on 16 vCPUs (AMD EPYC).", "a search of faces in a wider cell on the learned potential PET-MAD, 4 runs (36 atoms): 419 to 991 s each on 16 vCPUs (AMD EPYC).", "r²SCAN relaxation of a slab, in VASP, 4 runs (36 atoms): 1,718 to 1,935 s each on 32 vCPUs (AMD EPYC, Intel Xeon).", "r²SCAN trial of moments, in VASP (36 atoms): 3,417 s on 32 vCPUs (AMD EPYC).", "r²SCAN single point of a slab, in VASP, 2 runs (36 atoms): 1,635 to 2,161 s each on 32 vCPUs (AMD EPYC).", "PBEsol single point of a slab, in VASP, 2 runs (36 atoms): 1,366 to 1,465 s each on 32 vCPUs (AMD EPYC).", "RPBE single point of a slab, in VASP, 2 runs (36 atoms): 1,308 to 1,445 s each on 32 vCPUs (AMD EPYC).", "r²SCAN+rVV10 single point of a slab, in VASP, 2 runs (36 atoms): 1,186 to 2,467 s each on 32 vCPUs (AMD EPYC, Intel Xeon).", "r²SCAN phonons and stiffness of the unstrained crystal, in VASP (24 atoms): 3,265 s on 32 vCPUs (AMD EPYC)."]}